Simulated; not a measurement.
{"formula": "Ta5Ru6Zn", "space_group": "Cmmm", "property": "electric field gradients and quadrupole couplings", "method": {"name": "r²SCAN", "program": "dft", "known_error": "In our tests on 74 crystals, 83 quadrupole couplings of various elements lay typically 10% from the measured ones, and within 25% four times in five, though small ones can be far off."}, "notes": ["The gradients are for atoms at rest. Vzz is the tensor's principal value of largest size. A coupling is the size of eQVzz/h, for the isotope's tabulated quadrupole moment Q (Stone, IAEA, INDC(NDS)-0833, 2021). A site's number counts its element's sites in the structure's order.", "Spin–orbit coupling is left out, which can move the gradients at and beside Ta. In our tests it moved some heavy elements' by next to nothing, and Bi's in Bi₂Se₃ by over half."], "caution": "Some of these results are doubtful; see the notes after them.", "structure": {"cell": {"a": 4.366, "b": 13.1, "c": 6.41}, "sites": [["Ta", "2a", 0, 0, 0], ["Ta", "4i", 0, 0.3328, 0], ["Ta", "4j", 0, 0.339, 0.5], ["Ru", "4l", 0, 0.5, 0.2525], ["Ru", "8n", 0, 0.168, 0.2578], ["Zn", "2d", 0, 0, 0.5]], "relaxed_in": "r²SCAN", "starting_structure": "a calculated one from the Alexandria database"}, "values": {"sites": {"Ta1": {"Vzz_1e21_V_per_m2": 14.6, "asymmetry": 0.78, "isotope": "181Ta", "quadrupole_coupling_size_MHz": 1121, "highest_NQR_line_MHz": 224}, "Ta2": {"Vzz_1e21_V_per_m2": -3.0, "asymmetry": 0.09, "isotope": "181Ta", "quadrupole_coupling_size_MHz": 230, "highest_NQR_line_MHz": 49.3}, "Ta3": {"Vzz_1e21_V_per_m2": -7.39, "asymmetry": 0.04, "isotope": "181Ta", "quadrupole_coupling_size_MHz": 566, "highest_NQR_line_MHz": 121}, "Ru1": {"Vzz_1e21_V_per_m2": 2.52, "asymmetry": 0.88, "isotope": "101Ru", "quadrupole_coupling_size_MHz": 28.1, "highest_NQR_line_MHz": 7.57}, "Ru2": {"Vzz_1e21_V_per_m2": 1.53, "asymmetry": 0.58, "isotope": "101Ru", "quadrupole_coupling_size_MHz": 17.0, "highest_NQR_line_MHz": 4.82}, "Zn": {"Vzz_1e21_V_per_m2": 0.32, "asymmetry": 0.01, "Vzz_axis": "along c", "isotope": "67Zn", "quadrupole_coupling_size_MHz": 0.954, "highest_NQR_line_MHz": 0.286}}}, "ground_state": {"method": "r²SCAN", "program": "dft", "energy_above_hull_meV_per_atom": 31, "magnetic_order": "none"}, "notes_on_the_results": {"notes": ["At Zn, a coarser mesh of k-points changes the gradient by 5%.", "At Ta1, Ta2, Ta3, Ru1 and Ru2, a coarser mesh of k-points may change the gradient by up to a quarter, or by 0.04 × 10²¹ V/m² where it is small.", "Where the asymmetry is near 1, Vzz's sign and axis say little."]}, "run_times": {"this_property": ["r²SCAN single point with electric field gradients (12 atoms, 1,050 k-points): 20 s on 16 vCPUs (AMD EPYC).", "r²SCAN single point with electric field gradients (12 atoms, 480 k-points): 45 s on 4 vCPUs (AMD EPYC).", "Together these used 8.3 vCPU-minutes."]}}